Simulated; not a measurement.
{"fragment": "H", "formula": "H", "covered_by": "O*, 4 in the cell, or 4.4 a nm²", "face": "CoAl(110)", "about": "Part of a network of reactions for the thermal atomic layer deposition of CoAl on itself. The slab was cut from the crystal at rev-vdW-DF2's lattice (a = 2.839 Å), and is 6.2 Å thick, with its lowest 50% of atoms held and Al and Co outermost. It's the face that NiAl and RhAl have lowest in rev-vdW-DF2, and its surface energy is 5% above that of CoAl's own lowest, (210), at the middle of the film's range of chemical potentials. In rev-vdW-DF2's tests of this slab with Cl, CO and an adatom, a finer k-mesh than the energies' moved an energy of adsorption by up to 0.02 eV (0.8%), a wider cell (where the site was the same) by 0.006 eV (0.3%), and more held layers by 0.04 eV (1.9%), where the percentages are of those energies' mean size. The clean slab has no moment in rev-vdW-DF2, but r²SCAN+rVV10 has a magnetic state that is 41 meV an atom lower, which isn't used.", "method": "Plane-wave PAW DFT in our DFT code. rev-vdW-DF2 made the structures and vibrations, from starts that learned potentials proposed, and r²SCAN+rVV10, optB88-vdW and RPBE are single points on those structures. optB88-vdW is close kin to rev-vdW-DF2, so their agreement shows little. RPBE has no dispersion, so it binds large fragments too weakly, to the slab and to each other. A star marks what is adsorbed. Energies are electronic, with no zero-point energy unless they say so. PET-MAD ran with D3 dispersion. The slab is Al32Co32, with its lowest 32 atoms held, in a cell of 0.91 nm² by 20 Å, with a dipole correction. Its k-mesh is 2×2 shifted for structures and 3×3 shifted for energies, which are extrapolated from a Gaussian smearing of 0.2 eV. Each energy had a search for lower electronic states. rev-vdW-DF2's also tested for a magnet, and the other methods have spin only where it found one. In a bond or a structure the slab's atoms are marked (s) and the layer's (l), and z is from the slab's highest atom under the layer alone. Atoms count as bonded within 1.22 times the sum of their covalent radii plus 0.1 Å, and hollows of different stacking aren't told apart. Wavenumbers are with the slab held still, so by the reduced mass the stretch of a bond to one of its atoms is too low, by up to about half where that atom is much the lighter. The layer is held still too, so the stretch of a heavy atom's bond to one of its light atoms can be several times too low. The layer's copies are spectators, and whatever the equation names is added to them. Every structure has that same count, which stay whole on the slab but are arranged anew, and its energy is taken against the layer alone, as its own search arranged it, which needn't be the lowest way. What is added can squeeze the spectators into the rest of a small cell, which can cost more than on a wide face at this coverage. Only a metal atom that is added, bare or in a complex, may bond to spectators, and not if one of its ligands is their like. Any other bond to one counts as another species, and so as another step. Whether such a layer would form, or last at a process's temperature, isn't tested here.", "the_layer_alone_in_rev-vdW-DF2": {"copies_by_their_bonds": {"O to 2 Al and 1 Co": 4}}, "known_errors": ["Against 9 binding energies of H, O and small molecules on Ru, Rh and Ir, derived from measurements, the mean absolute error was 0.33 eV (29% of the mean size) in rev-vdW-DF2, 0.49 (43%) in r²SCAN+rVV10, 0.33 (29%) in optB88-vdW and 0.29 (25%) in RPBE. In rev-vdW-DF2, all of them were too strong. RPBE's error is mostly that of NH₃ and two alkanes, which it binds too weakly or not at all. In rev-vdW-DF2, 7 differences between them of over 0.2 eV (0.61 on average) were 25% off, and 100% had the right sign. So rev-vdW-DF2 missed our pass mark (0.2 eV and 25%, with differences under 50% off and 85% right in sign). Trends between faces are barely tested. No measured case had a halogen, a precursor or a large ligand, or was on Mo or a compound.", "That check is of clean faces. Among spectators only two values were checked, water's binding among O on Ru and CO's barrier to burning among O on Rh (with 0.44 of a layer, against the measured 0.5), and the mean absolute error was 0.18 eV (20% of the mean size) in rev-vdW-DF2, 0.33 (37%) in r²SCAN+rVV10, 0.18 (21%) in optB88-vdW and 0.27 (30%) in RPBE. These are too few for a pass.", "A lower arrangement may exist. A fragment that is no step's reactant has seldom had such a start.", "Of 161 random states and tops on covered faces, a search twice as long from another seed found one lower by over 0.1 eV for 29 (18%), by 1.12 eV at most, and only a higher one for 25. It found one for 1 of the 2 that had none.", "In 14 random cases with no spin in the narrower cells, VASP's r²SCAN+rVV10 gave the saddles' heights over their two ends within 0.008 eV of this program's on average (1.0% of their mean size), and 0.04 eV at worst."], "search": "The learned potential PET-MAD relaxed 72 starts, and then 32 changes to the lowest. Some were set aside, as it bonded to a spectator (1 start). Another learned potential relaxed the lowest again. DFT relaxed 5 of the proposed structures.", "reaction": "0.5 H2(g) → H*", "its_energy_eV": {"covered": {"rev-vdW-DF2": -0.76, "r²SCAN+rVV10": -0.91, "optB88-vdW": -0.71, "RPBE": -0.62, "range": "0.29 eV, 39% of their mean size (0.20 eV without RPBE)", "signs": "agree"}, "clean": {"rev-vdW-DF2": -0.74, "r²SCAN+rVV10": -0.85, "optB88-vdW": -0.68, "RPBE": -0.6}}, "rise_from_the_clean_face_eV": {"rev-vdW-DF2": -0.03, "r²SCAN+rVV10": -0.05, "optB88-vdW": -0.03, "RPBE": -0.02, "range": "0.03 eV, of values near zero (0.02 eV without RPBE)", "signs": "too near zero to tell"}, "in_rev-vdW-DF2": {"bonded": "H to 1 Al and 2 Co", "bonded_on_the_clean_face": "H to 2 Co", "bonds_to_the_slab_Å": {"H1–Co(s)": [1.7, 1.7], "H1–Al(s)": [1.99]}, "bader_charge_e": -0.46, "work_function_eV": {"the_layer_alone": 5.42, "with_it": 5.41}, "moment_of_the_cell_μB": {"the_layer_alone": 2.11, "with_it": 1.9}, "wavenumbers_cm-1": "576 1021 1144", "to_the_nearest_spectators_Å": ["H1–O(l) 2.99", "H1–O(l) 2.99", "H1–O(l) 4.97"], "structure_Å": "H1 0.00 0.00 0.51; Al(s) -1.55 1.09 -0.09; Co(s) -0.61 -1.19 -0.53; Co(s) 0.92 0.98 -0.53; O(l) -1.31 2.68 0.71; O(l) -2.96 0.35 0.71; O(l) 0.34 4.96 0.71"}, "notes_on_the_results": {"doubts": ["H* has a moment, but r²SCAN+rVV10 would make the whole slab a magnet. So that method ran without spin, and its energy includes rev-vdW-DF2's change with spin, of -0.02 eV.", "The layer alone has a moment, but r²SCAN+rVV10 would make the whole slab a magnet. So that method ran without spin, and its energy includes rev-vdW-DF2's change with spin, of -0.02 eV."]}, "run_times": ["a search for a fragment's layers with the learned potential PET-MAD (80 atoms): 2,320 s on 16 vCPUs (AMD EPYC).", "anneals by molecular dynamics, and relaxations with a learned potential, and not DFT (68 atoms): 111 s on one shared H100.", "relaxations with a learned potential, and not DFT, 2 runs (68 to 69 atoms): 1 s each on one shared H100.", "rev-vdW-DF2 relaxation of a slab in our DFT code, 10 runs (68 to 69 atoms): 36 to 135 s each on 16 vCPUs (AMD EPYC, Intel Xeon).", "rev-vdW-DF2 single point on a slab in our DFT code, with a search for lower electronic states, 9 runs (68 to 69 atoms): 14 to 1,954 s each on 16 vCPUs (AMD EPYC, Intel Xeon).", "a search for a fragment's poses with the learned potential PET-MAD (65 atoms): 48 s on 16 vCPUs (AMD EPYC).", "a search for a fragment's poses among spectators with the learned potential PET-MAD (69 atoms): 531 s on 16 vCPUs (AMD EPYC).", "r²SCAN+rVV10 single point on a slab in our DFT code, with a search for lower electronic states, 3 runs (68 to 69 atoms): 75 to 250 s each on 16 vCPUs (AMD EPYC, Intel Xeon).", "optB88-vdW single point on a slab in our DFT code, with a search for lower electronic states, 3 runs (68 to 69 atoms): 211 to 464 s each on 16 vCPUs (AMD EPYC, Intel Xeon).", "RPBE single point on a slab in our DFT code, with a search for lower electronic states, 3 runs (68 to 69 atoms): 216 to 360 s each on 16 vCPUs (AMD EPYC, Intel Xeon).", "rev-vdW-DF2 force constants of an adsorbate by finite differences in our DFT code (69 atoms): 99 s on 16 vCPUs (AMD EPYC)."]}